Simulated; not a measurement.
{"material": "amorphous La₀.₆Lu₀.₄O₁.₅ on monolayer MoS₂", "family": "amorphous insulators on monolayer channels", "design": {"channel": "MoS2", "host": "La", "guest": "Lu", "share": 0.4, "nitrogen": 0}, "what": "one periodic stack of amorphous La₀.₆Lu₀.₄O₁.₅ and monolayer MoS₂, with two interfaces", "formula": "La24Lu16Mo12H8O64S24", "method": "A stack is periodic, with one perfect trigonal prismatic sheet of 12 formula units between the two faces of a film of the insulator. The film was melted and quenched alone by the learned potential PET-MAD, with every mass set to 25 u, and four hydrogens on each face, which extra anions balance (two H₂O in an oxide). Restraints kept it within 21 Å, the anions apart, and each hydrogen on an anion near its face. That potential, with D3's dispersion, laid the sheet on the film and set the stack's height. Then r²SCAN+rVV10 relaxed its atoms for up to about eight steps at Γ, and r²SCAN at one other k-point lined up the sheet and the film's middle by the potentials at their atoms. The insulator's edges are medians over 6 cells of the glass alone, which PET-MAD quenched and r²SCAN relaxed. They are from PBE0 with 1/ε∞ of exact exchange, in one snapshot of PET-MAD's zero-point and 300 K vibrations. The sheet is cut from the 2H crystal, as r²SCAN+rVV10 relaxes that. Its edges are the free sheet's in HSE06, each moved as spin–orbit coupling moves r²SCAN's. The code is our DFT code, but for the crystal, the spin–orbit shifts and the glass's ε∞, which are VASP's.", "check_against_measurements": {"summary": "This method failed its check, against 20 barriers for holes by photoemission on MoS₂ and WS₂ of one or more layers. A change of insulator was 1.31 eV off (root mean square), where 0.5 was allowed and predicting no change gives 1.28. The values were 1.0 eV off, and the worst, one each of TiO₂ and ZnO, 2.5 eV. Three changes of channel on silica were 0.95 eV off, against 0.57. Six conduction edges by internal photoemission were from 0.4 eV too low to 1.4 eV too high. These figures are from before hydrogen was tethered to the anions in the melt. The channel's gap, which the barrier for electrons subtracts, is unchecked, as are the density, the permittivity and the bonds.", "properties": {}}, "caveats": ["The barriers rest on the dipoles of the film's faces, which the potential and the assumed amount of hydrogen set, and the standard errors leave that out. The potential feels no long-range field, and nothing keeps a film unpolarised. So a stack's barriers are for the film's middle, between faces whose own can differ by 2 eV. An insulator that is grown on a sheet may meet it quite differently, and its screening of the sheet's gap isn't included.", "A stack has a gap if r²SCAN gives it over 0.3 eV at its one k-point. The others are averaged in, and the mean is unsound if they are the majority.", "By our own rule, a cell is partly crystallised if its cations' strongest Bragg peak is over half a perfect crystal's. Glassy ones have 0.15 to 0.4 of it, and some lie between.", "The hybrid's gaps of these glasses can miss those of real films by about 2 eV either way. Silica's is 9.9 eV against a measured 8.9 (Afanas'ev and Stesmans, 2000).", "The quick quench leaves defects in some films, such as molecules of water, or silicon with under four anions."], "this_stack": {"electron_barrier_ev": 3.442, "hole_barrier_ev": -0.284, "r2scan_gap_at_one_k_point_ev": 0.821}, "mean_of_all_stacks": {"electron_barrier_ev": 3.672, "hole_barrier_ev": -0.515, "percent_with_a_gap": 87.5}, "partly_crystallised": false, "strongest_bragg_peak_of_the_cations": 0.374, "closest_pair_across_without_hydrogen": {"atoms": "S–O", "angstrom": 2.87}, "hydrogens_on_no_anion": 0, "oxygens_with_two_or_more_hydrogens": 0, "quench_ps": 14.7, "structure_from_learned_potential": {"lattice_angstrom": [[11.0, 0.0, 0.0], [-5.5, 9.526, 0.0], [0.0, 0.0, 24.058]], "sites_fractional": [["Mo", 0.1588, 0.681, 0.0508], ["S", 0.8257, 0.3472, 0.987], ["S", 0.8242, 0.346, 0.1164], ["Mo", 0.327, 0.0159, 0.0513], ["S", 0.9912, 0.6802, 0.9867], ["S", 0.9929, 0.6785, 0.1161], ["Mo", 0.1576, 0.182, 0.0523], ["S", 0.826, 0.8471, 0.9867], ["S", 0.8237, 0.8474, 0.1163], ["Mo", 0.3252, 0.5139, 0.0504], ["S", 0.9929, 0.1811, 0.987], ["S", 0.9907, 0.1805, 0.1166], ["Mo", 0.4948, 0.8487, 0.05], ["S", 0.1572, 0.5131, 0.9866], ["S", 0.1602, 0.5161, 0.1155], ["Mo", 0.4931, 0.3473, 0.0516], ["S", 0.1584, 0.0161, 0.9887], ["S", 0.1599, 0.0155, 0.1158], ["Mo", 0.6597, 0.6801, 0.0512], ["S", 0.3255, 0.3447, 0.9874], ["S", 0.3255, 0.3499, 0.1154], ["Mo", 0.8257, 0.0145, 0.0513], ["S", 0.4936, 0.6796, 0.9857], ["S", 0.4921, 0.6799, 0.1143], ["Mo", 0.6596, 0.1802, 0.051], ["S", 0.3269, 0.8505, 0.9862], ["S", 0.3272, 0.8482, 0.1148], ["Mo", 0.8256, 0.5128, 0.0517], ["S", 0.4931, 0.1812, 0.9863], ["S", 0.4933, 0.1809, 0.1158], ["Mo", 0.9911, 0.846, 0.0521], ["S", 0.6599, 0.5134, 0.9871], ["S", 0.6596, 0.5142, 0.1165], ["Mo", 0.9913, 0.3465, 0.0518], ["S", 0.6617, 0.0155, 0.9858], ["S", 0.6592, 0.0145, 0.1157], ["O", 0.7684, 0.7561, 0.7125], ["O", 0.2393, 0.9278, 0.4266], ["O", 0.0174, 0.0343, 0.7538], ["La", 0.0069, 0.6463, 0.2904], ["O", 0.1732, 0.3787, 0.5104], ["O", 0.6228, 0.6275, 0.4259], ["Lu", 0.984, 0.7097, 0.6154], ["O", 0.6089, 0.5038, 0.7881], ["O", 0.5952, 0.7673, 0.8133], ["O", 0.751, 0.9063, 0.6011], ["Lu", 0.798, 0.651, 0.3829], ["O", 0.0624, 0.2386, 0.3547], ["La", 0.1255, 0.6041, 0.7768], ["O", 0.7636, 0.6066, 0.2922], ["Lu", 0.9314, 0.258, 0.2926], ["O", 0.7096, 0.1914, 0.605], ["O", 0.3203, 0.0998, 0.8013], ["O", 0.5187, 0.8095, 0.2335], ["Lu", 0.6067, 0.9659, 0.6225], ["O", 0.4161, 0.1979, 0.547], ["O", 0.9303, 0.4938, 0.5834], ["O", 0.0168, 0.8526, 0.2317], ["La", 0.7365, 0.7838, 0.5098], ["La", 0.8062, 0.1749, 0.7925], ["O", 0.3285, 0.4871, 0.633], ["O", 0.2545, 0.0765, 0.3157], ["O", 0.152, 0.845, 0.5617], ["La", 0.8316, 0.841, 0.8118], ["Lu", 0.3294, 0.9434, 0.8485], ["O", 0.634, 0.4483, 0.6654], ["O", 0.5623, 0.0507, 0.844], ["O", 0.4984, 0.7808, 0.6694], ["O", 0.2936, 0.1614, 0.6806], ["La", 0.306, 0.5989, 0.5532], ["O", 0.8223, 0.0664, 0.2529], ["Lu", 0.8795, 0.9723, 0.6766], ["O", 0.4596, 0.8623, 0.5601], ["O", 0.2187, 0.7149, 0.8652], ["O", 0.5105, 0.5932, 0.5405], ["La", 0.1843, 0.0879, 0.587], ["O", 0.0457, 0.0629, 0.5144], ["O", 0.0031, 0.1864, 0.6359], ["La", 0.5841, 0.6313, 0.6398], ["La", 0.9288, 0.1857, 0.5335], ["O", 0.938, 0.8475, 0.3459], ["La", 0.8085, 0.8479, 0.2708], ["O", 0.6921, 0.4338, 0.4806], ["O", 0.3033, 0.2047, 0.4182], ["O", 0.9103, 0.7705, 0.4566], ["Lu", 0.6477, 0.9933, 0.4102], ["La", 0.6443, 0.3663, 0.264], ["O", 0.7166, 0.0249, 0.7185], ["O", 0.5348, 0.1243, 0.247], ["La", 0.4921, 0.2801, 0.7442], ["Lu", 0.7918, 0.5712, 0.7364], ["La", 0.0677, 0.0066, 0.4178], ["La", 0.4426, 0.3993, 0.4709], ["O", 0.9102, 0.5397, 0.3904], ["O", 0.0212, 0.3574, 0.7475], ["O", 0.3196, 0.3371, 0.7763], ["O", 0.3938, 0.2816, 0.235], ["O", 0.9943, 0.607, 0.692], ["O", 0.2717, 0.4247, 0.8723], ["Lu", 0.6119, 0.0048, 0.2838], ["O", 0.4352, 0.5572, 0.2972], ["O", 0.0284, 0.9109, 0.6493], ["O", 0.4656, 0.7962, 0.4341], ["O", 0.9592, 0.7255, 0.7874], ["O", 0.3376, 0.4667, 0.4054], ["O", 0.3319, 0.6024, 0.7592], ["La", 0.9603, 0.6037, 0.4916], ["O", 0.7868, 0.0027, 0.471], ["La", 0.891, 0.3549, 0.6651], ["O", 0.7528, 0.3435, 0.7456], ["Lu", 0.2852, 0.7757, 0.397], ["La", 0.155, 0.1751, 0.8415], ["Lu", 0.4097, 0.1089, 0.3769], ["O", 0.2169, 0.7581, 0.2433], ["O", 0.6639, 0.8666, 0.342], ["La", 0.6558, 0.3656, 0.5734], ["O", 0.7926, 0.6521, 0.5761], ["La", 0.1566, 0.9409, 0.7314], ["O", 0.4422, 0.94, 0.344], ["La", 0.201, 0.3313, 0.697], ["La", 0.1098, 0.4216, 0.4212], ["O", 0.1523, 0.3911, 0.248], ["Lu", 0.4936, 0.8232, 0.7518], ["La", 0.2933, 0.3172, 0.323], ["O", 0.9113, 0.0806, 0.8454], ["O", 0.7479, 0.1753, 0.3498], ["O", 0.5729, 0.326, 0.3566], ["O", 0.5575, 0.1177, 0.4438], ["Lu", 0.4434, 0.5423, 0.814], ["Lu", 0.305, 0.625, 0.2589], ["O", 0.8824, 0.4175, 0.2667], ["O", 0.8948, 0.3307, 0.469], ["O", 0.1812, 0.6415, 0.4693], ["La", 0.3744, 0.9733, 0.5113], ["Lu", 0.4963, 0.6652, 0.3741], ["O", 0.3132, 0.8527, 0.768], ["O", 0.1274, 0.9428, 0.8684], ["O", 0.2075, 0.6079, 0.339], ["La", 0.2923, 0.0017, 0.2362], ["Lu", 0.733, 0.3214, 0.4145], ["H", 0.1455, 0.3541, 0.2112], ["H", 0.3871, 0.3342, 0.2043], ["H", 0.0014, 0.8208, 0.1937], ["H", 0.5244, 0.8331, 0.1947], ["H", 0.0709, 0.8726, 0.8954], ["H", 0.5995, 0.0451, 0.8798], ["H", 0.1908, 0.6731, 0.9013], ["H", 0.2583, 0.4565, 0.9076]]}, "structure_after_r2scan": {"lattice_angstrom": [[11.0, 0.0, 0.0], [-5.5, 9.526, 0.0], [0.0, 0.0, 24.058]], "sites_fractional": [["Mo", 0.2201, 0.7345, 0.0463], ["S", 0.8881, 0.4004, 0.9814], ["S", 0.8867, 0.4002, 0.1116], ["Mo", 0.3882, 0.0695, 0.0469], ["S", 0.0526, 0.734, 0.9816], ["S", 0.0539, 0.7341, 0.1107], ["Mo", 0.2215, 0.236, 0.0475], ["S", 0.8885, 0.9018, 0.98], ["S", 0.8858, 0.9005, 0.1105], ["Mo", 0.3887, 0.5683, 0.046], ["S", 0.0549, 0.2347, 0.9819], ["S", 0.0519, 0.2329, 0.1116], ["Mo", 0.5548, 0.9013, 0.0451], ["S", 0.2204, 0.5673, 0.9826], ["S", 0.2223, 0.5688, 0.1118], ["Mo", 0.5548, 0.4009, 0.047], ["S", 0.222, 0.0711, 0.9824], ["S", 0.2196, 0.0676, 0.1116], ["Mo", 0.7215, 0.7345, 0.045], ["S", 0.3891, 0.4003, 0.9823], ["S", 0.3887, 0.4036, 0.1117], ["Mo", 0.8864, 0.067, 0.0458], ["S", 0.554, 0.7338, 0.9799], ["S", 0.557, 0.7353, 0.1098], ["Mo", 0.7204, 0.2334, 0.0463], ["S", 0.386, 0.9024, 0.9807], ["S", 0.388, 0.901, 0.1105], ["Mo", 0.8873, 0.5669, 0.0464], ["S", 0.5539, 0.2346, 0.9816], ["S", 0.5554, 0.235, 0.1121], ["Mo", 0.0536, 0.9013, 0.0458], ["S", 0.7206, 0.5659, 0.981], ["S", 0.7219, 0.5693, 0.1114], ["Mo", 0.054, 0.4007, 0.0471], ["S", 0.7212, 0.0682, 0.9804], ["S", 0.7194, 0.0663, 0.1112], ["O", 0.7533, 0.744, 0.7163], ["O", 0.2106, 0.9045, 0.4256], ["O", 0.0213, 0.0409, 0.7572], ["La", 0.9807, 0.6207, 0.2884], ["O", 0.1298, 0.355, 0.5131], ["O", 0.5995, 0.6067, 0.4258], ["Lu", 0.9579, 0.6926, 0.622], ["O", 0.5997, 0.4884, 0.7967], ["O", 0.5805, 0.754, 0.8273], ["O", 0.7418, 0.9068, 0.6009], ["Lu", 0.7768, 0.6251, 0.3862], ["O", 0.0305, 0.2224, 0.3534], ["La", 0.1288, 0.5946, 0.776], ["O", 0.7411, 0.5804, 0.2946], ["Lu", 0.9025, 0.2343, 0.2897], ["O", 0.673, 0.1743, 0.6172], ["O", 0.3163, 0.0912, 0.8083], ["O", 0.4791, 0.7854, 0.2278], ["Lu", 0.5813, 0.9483, 0.6171], ["O", 0.4012, 0.1642, 0.5447], ["O", 0.8994, 0.4756, 0.5882], ["O", 0.9934, 0.8342, 0.2307], ["La", 0.7046, 0.7512, 0.5133], ["La", 0.8092, 0.1844, 0.8045], ["O", 0.3112, 0.4835, 0.6399], ["O", 0.2402, 0.0757, 0.3106], ["O", 0.128, 0.8126, 0.565], ["La", 0.8159, 0.8523, 0.8141], ["Lu", 0.3178, 0.9282, 0.852], ["O", 0.6185, 0.4429, 0.6733], ["O", 0.5467, 0.007, 0.8435], ["O", 0.5083, 0.801, 0.678], ["O", 0.2848, 0.1464, 0.6822], ["La", 0.2828, 0.5646, 0.5539], ["O", 0.7954, 0.0405, 0.2506], ["Lu", 0.862, 0.9638, 0.6806], ["O", 0.4483, 0.8262, 0.5545], ["O", 0.2039, 0.6993, 0.8719], ["O", 0.4819, 0.5458, 0.5422], ["La", 0.1802, 0.0599, 0.5892], ["O", 0.0386, 0.0493, 0.5206], ["O", 0.9711, 0.1804, 0.6438], ["La", 0.5654, 0.6209, 0.6478], ["La", 0.9101, 0.156, 0.5373], ["O", 0.9084, 0.8257, 0.349], ["La", 0.7849, 0.8239, 0.2739], ["O", 0.6778, 0.417, 0.4846], ["O", 0.2643, 0.1803, 0.4166], ["O", 0.8851, 0.7457, 0.4608], ["Lu", 0.6488, 0.9868, 0.4105], ["La", 0.6191, 0.3331, 0.2732], ["O", 0.7332, 0.0007, 0.7466], ["O", 0.5186, 0.1009, 0.234], ["La", 0.4848, 0.2696, 0.7474], ["Lu", 0.783, 0.5683, 0.7458], ["La", 0.0288, 0.9863, 0.4243], ["La", 0.4265, 0.3731, 0.4662], ["O", 0.8891, 0.5108, 0.3939], ["O", 0.0151, 0.3512, 0.7532], ["O", 0.3114, 0.3273, 0.7786], ["O", 0.3929, 0.2882, 0.2338], ["O", 0.9824, 0.6022, 0.6994], ["O", 0.2605, 0.4154, 0.877], ["Lu", 0.581, 0.979, 0.2813], ["O", 0.4108, 0.5458, 0.297], ["O", 0.0113, 0.898, 0.6538], ["O", 0.4481, 0.797, 0.4261], ["O", 0.9463, 0.7329, 0.7964], ["O", 0.3099, 0.452, 0.4068], ["O", 0.3373, 0.6036, 0.7636], ["La", 0.9494, 0.595, 0.497], ["O", 0.7877, 0.9689, 0.4641], ["La", 0.8705, 0.339, 0.6696], ["O", 0.7403, 0.3322, 0.7529], ["Lu", 0.2572, 0.7557, 0.3915], ["La", 0.1523, 0.1645, 0.8435], ["Lu", 0.3728, 0.0847, 0.3779], ["O", 0.1789, 0.7222, 0.2312], ["O", 0.6352, 0.8527, 0.3396], ["La", 0.6291, 0.3529, 0.5791], ["O", 0.7673, 0.64, 0.5825], ["La", 0.1424, 0.9282, 0.7347], ["O", 0.3787, 0.9159, 0.3266], ["La", 0.1824, 0.307, 0.7001], ["La", 0.0762, 0.4004, 0.4217], ["O", 0.126, 0.3668, 0.2443], ["Lu", 0.497, 0.8295, 0.763], ["La", 0.2641, 0.3002, 0.3229], ["O", 0.9132, 0.083, 0.8565], ["O", 0.7095, 0.1561, 0.3425], ["O", 0.5407, 0.3095, 0.366], ["O", 0.5297, 0.0878, 0.44], ["Lu", 0.4361, 0.5307, 0.8188], ["Lu", 0.2738, 0.5997, 0.2565], ["O", 0.8576, 0.396, 0.2621], ["O", 0.8526, 0.2651, 0.464], ["O", 0.1674, 0.6301, 0.4685], ["La", 0.3518, 0.9351, 0.5066], ["Lu", 0.4736, 0.648, 0.375], ["O", 0.3027, 0.8434, 0.7716], ["O", 0.1171, 0.9245, 0.8793], ["O", 0.1706, 0.5855, 0.3343], ["La", 0.2744, 0.9716, 0.2397], ["Lu", 0.7054, 0.2996, 0.4192], ["H", 0.1215, 0.3241, 0.2087], ["H", 0.3968, 0.3635, 0.212], ["H", 0.9868, 0.7986, 0.1935], ["H", 0.4653, 0.8233, 0.1937], ["H", 0.0454, 0.8302, 0.8691], ["H", 0.5805, 0.9657, 0.8705], ["H", 0.1268, 0.6672, 0.8971], ["H", 0.2312, 0.4694, 0.899]]}, "definitions": "The barrier for holes is the channel's valence edge less the insulator's, and that for electrons is the insulator's conduction edge less the channel's. By our own rule, the glass's valence edge passes over one filled level for every 20 anions, which in oxides usually puts it 0.2 to 0.7 eV under the highest, and with nitrogen can put it further. Its conduction edge passes over up to as many empty levels that are spread over fewer than ten atoms.", "run_times": ["r²SCAN and HSE06 on the channel in our DFT code, 2 runs (3 to 12 atoms): 8 to 30 s each on 16 vCPUs (AMD EPYC, Intel Xeon).", "melt, quench and vibrations of the glass with PET-MAD, 6 runs (95 atoms): 1,756 to 2,484 s each on 4 vCPUs (AMD EPYC).", "r²SCAN relaxation of the glass in our DFT code, 6 runs (95 atoms): 167 to 783 s each on 16 vCPUs (AMD EPYC).", "levels of the glass in our DFT code, once with HSE06 and twice with dielectric-dependent PBE0, 6 runs (95 atoms): 409 to 747 s each on 16 vCPUs (AMD EPYC, Intel Xeon).", "melt and quench of the film with PET-MAD, 16 runs (112 atoms): 1,248 to 2,432 s each on 4 vCPUs (AMD EPYC).", "relaxation of the sheet on the film with PET-MAD and D3, 16 runs (148 atoms): 366 to 640 s each on 4 vCPUs (AMD EPYC).", "r²SCAN+rVV10 relaxation of the stack in our DFT code, 16 runs (148 atoms): 103 to 236 s each on 16 vCPUs (AMD EPYC, Intel Xeon)."]}